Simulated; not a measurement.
{"formula": "Zn2SiO4", "space_group": "I-42d", "property": "point defect", "of": {"defect": "Si on Zn's site"}, "method": {"name": "HSE06 supercell at one k-point, with the atoms held where r²SCAN left them after a search in PBEsol, and corrected for its size", "program": "VASP 6.6.1, with our DFT code for the band gap and the permittivities, and pydefect 0.10.1 for the correction", "known_error": "This sort of defect wasn't checked systematically, but donors' levels deeper than 0.1 eV were 0.3 eV from measured ones on average, and anion vacancies' 0.5 eV."}, "notes": ["Charges from +2 to 0 were calculated, in a supercell of 56 atoms whose images lie 9.5 Å apart. There, at one mean-value k-point, away from Γ, VASP relaxed nine defect structures with PBEsol, and then, with r²SCAN, the best at each charge that the defect held. A relaxation stops, often at its first step in the second functional, once it is predicted to gain under 4 meV more in the first or 8 meV in the second, and that gain is counted. One that runs out of steps may have up to 50 meV left. The size correction (after Kumagai and Oba) uses a static permittivity of 8.8 to 9.0 by axis.", "Only the nearest neighbours are listed, so longer bonds may be left out.", "The remaining notes are on the crystal's structure and ground state.", "The measured crystal that matches it was made under high pressure, and may be only metastable at normal pressure.", "A real form can lie above another if it is made at high pressure or temperature. DFT can also misrank two forms, as r²SCAN puts rutile above anatase, and hcp Co above bcc.", "The gap in r²SCAN is typically 20 to 30% too narrow, by our tests."], "caution": "Some of these results are doubtful; see the notes after them.", "structure": {"cell": {"a": 7.013, "c": 6.441}, "sites": [["Zn", "8d", 0.3438, 0.25, 0.125], ["Si", "4a", 0, 0, 0], ["O", "16e", 0.0151, 0.693, 0.3921]], "relaxed_in": "r²SCAN", "starting_structure": "a measured one from the Crystallography Open Database"}, "values": {"host_band_gap_eV": 4.74, "stable_charges": [2, 1, 0], "further_charges_may_be_stable": true, "transition_levels": [{"charges": "+2/+1", "above_valence_band_eV": 4.5, "below_conduction_band_eV": 0.24, "kind": "shallow donor"}, {"charges": "+1/0", "above_valence_band_eV": 4.67, "below_conduction_band_eV": 0.06, "kind": "shallow donor"}]}, "ground_state": {"method": "r²SCAN", "program": "our DFT code", "energy_above_hull_meV_per_atom": 16, "magnetic_order": "none"}, "notes_on_the_results": {"notes": ["VASP then ran HSE06 on three of the defect's structures and on the perfect cell, with the atoms held. Those are the states that were stable in r²SCAN or might become so, and the hybrid hasn't tested any other charge. The valence-band top is the perfect cell's highest level, moved by r²SCAN's step from its k-point to the true top, and the gap of 4.7 eV is HSE06's by our DFT code.", "As the Fermi level rises through the gap, the defect's charge goes from +2 to +1, then 0. (+2/+1) is shallow: no deeper state of its electron was found, and a hydrogen-like model with a calculated band mass of 0.36 free-electron masses binds it by roughly 0.24 eV. (+1/0) is shallow: no deeper state of its electron was found, and a hydrogen-like model with a calculated band mass of 0.36 free-electron masses binds it by roughly 0.061 eV. No negative state was found to be stable in the gap.", "Counting from the valence-band top, the study from r²SCAN's energies, in the same gap, has (+2/+1) shallow, about 0.24 eV from the conduction-band bottom by a hydrogen-like model; (+1/0) at 4.57 eV.", "At a charge of +2, it has 4 O at 1.67 Å, where Zn had 4 O at 1.96 Å.", "In HSE06 some of the charge is in a band at a charge of +1, so that state is left out.", "No run was made at a negative charge, since the search stops where PBEsol shows no level of the defect's own for more electrons, so such a state isn't ruled out.", "These further numbers aren't settled. A state at a charge of +1 isn't counted, since some of the charge is in a band. If it is counted, then by HSE06's own states, at +2, +1 and 0, (+2/+1) lies 0.16 eV below the conduction-band bottom, and (+1/0) lies 0.10 eV below the conduction-band bottom. The energy of so spread an electron depends on the cell. At its one k-point, the perfect crystal's lowest empty level lies 0.81 eV above the conduction-band bottom, and the electron gains up to 0.21 eV by exchange with itself.", "A shallow level's depth isn't the hybrid's own, since the model takes its mass and permittivity from the study in r²SCAN. HSE06 often makes so wide a gap too narrow, by a few tenths of an eV or, in the widest, by over 2 eV, so levels may lie further from one edge or both than is given, and one just inside the true gap may be missed.", "The remaining notes are on the crystal's structure and ground state.", "The crystal lies 16 meV per atom above another structure of this formula, a measured one (COD 9007627) in space group R-3."]}, "run_times": {"this_property": ["Our DFT code, r²SCAN single point (14 atoms, 4×4×4 k-mesh): 8 s on 4 vCPUs (AMD EPYC).", "Our DFT code, HSE06 single point with band energies (14 atoms, 32 k-points, bands at 1 k-point): 18 s on 16 vCPUs (AMD EPYC).", "Our DFT code, r²SCAN single point with band energies (14 atoms, 5×5×5 k-mesh, bands at 4 k-points): 11 s on 4 vCPUs (AMD EPYC).", "Our DFT code, r²SCAN DFPT Γ-point phonons, permittivity and Born charges with their ground state (14 atoms, 4×4×4 k-mesh, further k-points of its own for the field's response): 22 s on 16 vCPUs (AMD EPYC).", "pydefect, finite-size charge corrections, 7 runs: 2 to 3 s each on 4 vCPUs, summing to 15 s.", "Its runs, timed or not, include those on the perfect crystal, and the semilocal search for the defect's structures."]}}